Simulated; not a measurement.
{"formula": "Ba2HfMoO6", "space_group": "I4/mmm", "property": "phonon spectrum", "method": {"name": "harmonic phonons by finite displacements in r²SCAN+U", "program": "The DFT code for the forces and phonopy 4.13 for the interpolation, with our own scripts for the force constants and sums", "known_error": "In our tests of r²SCAN on magnetic insulators, mostly with a U, the highest optical frequency at Γ, without any longitudinal shift, was typically 1% from the measured one and at worst 35% (17 crystals), and the entropy, which lacks the spins' part, up to 22% too low (4)."}, "notes": ["The force constants are from frozen waves at 4 distinct wavevectors, on a superlattice that is at least 11 Å across.", "The LO–TO splitting is from Born charges and ε∞ found by perturbation theory with PBEsol+U, on the crystal as relaxed in PBEsol+U, with a U of 4.38 eV on Mo, so the longitudinal modes and the highest frequency are less sure than the rest.", "The sums over the modes are given whether or not the crystal survives to each temperature, and leave out anharmonicity, thermal expansion and the spins' part.", "An instability between the calculated wavevectors could be missed, as could a weak one to a uniform strain.", "The Debye temperature is that of a Debye spectrum with the same mean frequency, and can lie far from the usual one, which rests on the sound waves.", "The dispersion's lines are in the reciprocal axes of the conventional cell, and run from Γ up to the wave that doubles the primitive cell. A point with * is interpolated, which is least sure for the lowest branches, and can make a real mode imaginary. At ζ = 0 the longitudinal modes have their shift for that direction.", "Wavevectors q are in the reciprocal axes of the conventional cell.", "The values leave out spin–orbit coupling.", "The remaining notes are on the crystal's structure and ground state.", "The gap in r²SCAN+U may be too narrow, but a U on Mo or W can also open a gap in a crystal that is really a metal.", "r²SCAN+U can choose the wrong magnetic order, or give one to a crystal that really has none."], "values": {"has_imaginary_modes": false, "highest_frequency_cm-1": 805, "optical_frequencies_at_gamma_cm-1": [99, 110, 110, 114, 115, 115, 120, 120, 129, 194, 194, 233, 252, 252, 284, 304, 304, 334, 348, 348, 398, 497, 517, 517, 561, 601, 805], "frequencies_at_zone_boundary_cm-1": {"q = (1/2, 0, 1/2)": [83, 85, 94, 95, 96, 104, 151, 153, 173, 173, 174, 191, 207, 226, 229, 244, 282, 282, 305, 325, 350, 358, 399, 424, 545, 545, 548, 567, 751, 767], "q = (0, 0, 1)": [85, 85, 92, 92, 94, 123, 123, 123, 145, 147, 209, 209, 209, 222, 222, 228, 228, 300, 300, 306, 345, 345, 430, 434, 485, 513, 513, 564, 701, 797], "q = (1/2, 1/2, 0)": [88, 90, 90, 92, 93, 109, 125, 131, 141, 142, 214, 216, 217, 236, 279, 283, 295, 299, 300, 322, 341, 362, 385, 419, 489, 497, 502, 600, 748, 767]}, "dispersion_cm-1": {"(ζ, 0, 0)": {"ζ = 0": [0, 0, 0, 99, 110, 110, 114, 115, 115, 120, 128, 129, 194, 233, 247, 252, 271, 284, 304, 334, 348, 348, 392, 398, 497, 517, 561, 601, 690, 805], "ζ = 1/2*": [79, 80, 89, 100, 101, 114, 137, 154, 169, 175, 179, 189, 203, 226, 232, 259, 263, 297, 316, 318, 344, 358, 405, 420, 505, 543, 547, 587, 756, 778], "ζ = 1": [85, 85, 92, 92, 94, 123, 123, 123, 145, 147, 209, 209, 209, 222, 222, 228, 228, 300, 300, 306, 345, 345, 430, 434, 485, 513, 513, 564, 701, 797]}, "(ζ, ζ, 0)": {"ζ = 0": [0, 0, 0, 99, 110, 110, 114, 115, 115, 120, 128, 129, 194, 233, 247, 252, 271, 284, 304, 334, 348, 348, 392, 398, 497, 517, 561, 601, 690, 805], "ζ = 1/4*": [65, 67, 101, 103, 105, 111, 121, 126, 130, 156, 168, 181, 218, 237, 250, 263, 266, 271, 309, 317, 366, 367, 381, 410, 501, 517, 541, 606, 730, 794], "ζ = 1/2": [88, 90, 90, 92, 93, 109, 125, 131, 141, 142, 214, 216, 217, 236, 279, 283, 295, 299, 300, 322, 341, 362, 385, 419, 489, 497, 502, 600, 748, 767]}, "(0, 0, ζ)": {"ζ = 0": [0, 0, 0, 99, 110, 110, 114, 115, 115, 120, 120, 142, 194, 194, 252, 252, 262, 284, 304, 304, 348, 348, 398, 399, 517, 517, 561, 601, 651, 805], "ζ = 1/2*": [52, 52, 103, 105, 106, 106, 112, 119, 119, 153, 171, 171, 202, 202, 222, 257, 257, 278, 278, 295, 359, 359, 416, 417, 514, 514, 550, 563, 679, 798], "ζ = 1": [85, 85, 92, 92, 94, 123, 123, 123, 145, 147, 209, 209, 209, 222, 222, 228, 228, 300, 300, 306, 345, 345, 430, 434, 485, 513, 513, 564, 701, 797]}}, "density_of_states": {"bin_width_cm-1": 50, "percent_of_modes": [0, 13, 15, 10, 11, 11, 9, 5, 5, 1, 8, 4, 0, 0, 2, 4, 0]}, "mean_frequency_cm-1": 294, "mean_frequency_by_element_cm-1": {"Ba": 106, "Hf": 166, "Mo": 251, "O": 386}, "debye_temperature_of_the_mean_frequency_K": 564, "widest_gap_cm-1": 51, "branch_groups": [{"branches": 24, "range_cm-1": [0, 434], "kinetic_energy_percent": {"O": 51, "Ba": 25, "Hf": 12, "Mo": 12}}, {"branches": 4, "range_cm-1": [485, 606], "kinetic_energy_percent": {"O": 98}}, {"branches": 2, "range_cm-1": [651, 805], "kinetic_energy_percent": {"O": 98}}], "zero_point_energy_meV_per_atom": 54.7, "vibrational_free_energy_meV_per_atom": {"50 K": 54, "100 K": 52, "200 K": 40, "298 K": 19, "600 K": -83, "1000 K": -274}, "vibrational_entropy_J_per_K_mol_atoms": {"50 K": 1.8, "100 K": 6.8, "200 K": 16.4, "298 K": 24.0, "600 K": 39.6, "1000 K": 51.9}, "isochoric_heat_capacity_J_per_K_mol_atoms": {"50 K": 4.3, "100 K": 10.4, "200 K": 17.4, "298 K": 20.5, "600 K": 23.6, "1000 K": 24.4}, "isochoric_specific_heat_at_298_K_J_per_g_K": 0.318, "mean_on_site_force_constant_N_per_m": {"Ba": 103, "Hf": 361, "Mo": 422, "O": 171}, "rms_displacement_along_one_axis_at_298_K_Å": {"Ba": 0.077, "Hf": 0.053, "Mo": 0.05, "O": 0.085}, "rms_displacement_along_one_axis_at_0_K_Å": {"Ba": 0.036, "Hf": 0.026, "Mo": 0.029, "O": 0.059}, "rms_displacement_by_axis_at_298_K_Å": {"Ba": {"c": 0.076, "perpendicular to c": 0.078}, "Hf": {"c": 0.053, "perpendicular to c": 0.053}, "Mo": {"c": 0.049, "perpendicular to c": 0.051}, "O": {"c": 0.084, "perpendicular to c": 0.085}}}, "structure": {"cell": {"a": 5.805, "c": 8.376}, "sites": [["Ba", "4d", 0, 0.5, 0.25], ["Hf", "2a", 0, 0, 0], ["Mo", "2b", 0, 0, 0.5], ["O", "4e", 0, 0, 0.2477], ["O", "8h", 0.2542, 0.2542, 0]], "relaxed_in": "r²SCAN+U (U = 2.7 eV on Mo)", "starting_structure": "a calculated one from the Alexandria database"}, "ground_state": {"method": "r²SCAN+U", "program": "dft", "energy_above_hull_meV_per_atom": 7, "magnetic_order": "antiferromagnetic"}, "notes_on_the_results": {"notes": ["The optical frequencies at Γ are without the shift of the longitudinal modes, which takes none above the highest.", "The zone's boundary is listed only where a wave doubles the cell. The softest mode there has 80% of its kinetic energy on Ba and 18% on Hf, and moves the atoms mostly perpendicular to c. Ba moves furthest.", "The forces are those of its calculated antiferromagnetic order at 0 K."]}, "run_times": {"this_property": ["r²SCAN+U single point, 32 runs (spin-polarised): from 22 s (20 atoms, 256 k-points) to 2.5 min (40 atoms, 128 k-points) on 16 vCPUs (AMD EPYC), summing to 55 min.", "PBEsol+U single point, 5 runs (20 atoms, spin-polarised): from 7 s (36 k-points, light settings) to 17 s (150 k-points) on 4 vCPUs (AMD EPYC), summing to 53 s.", "PBEsol+U single point (20 atoms, 256 k-points, spin-polarised): 13 s on 16 vCPUs (AMD EPYC).", "PBEsol+U search for the lowest filling of the orbitals, 2 runs (20 atoms, 8 k-points, spin-polarised, light settings): 5 to 32 s each on 4 vCPUs (AMD EPYC).", "PBEsol+U relaxation (20 atoms, 64 k-points, spin-polarised, 7 steps): 15 s on 16 vCPUs (AMD EPYC).", "PBEsol+U single point with band energies, 2 runs (20 atoms, 150 k-points, spin-polarised): 8 s (bands at 14 k-points) and 22 s (bands at 68 k-points) on 16 vCPUs.", "PBEsol+U DFPT permittivity and Born charges with their ground state (20 atoms, 150 k-points, further k-points of its own for the field's response, spin-polarised): 1.8 min on 16 vCPUs (AMD EPYC).", "phonopy, phonon spectrum and thermal properties from given force constants (10 atoms): 3 s on 4 vCPUs (AMD EPYC).", "phonopy, phonon density of states from given force constants (10 atoms): 2 s on 4 vCPUs (AMD EPYC).", "phonopy, phonon dispersion from given force constants (10 atoms): 2 s on 4 vCPUs (AMD EPYC).", "Together these used 16 vCPU-hours."]}}